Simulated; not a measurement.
{"formula": "Hf2Pd2InBi", "space_group": "I-42d", "property": "Bader charges", "method": {"name": "r²SCAN, with Bader's analysis of the density", "program": "our DFT code", "known_error": "In our tests on over 100 crystals, our DFT code's and VASP's mean charges of an element differed by 0.01 e in the median, and by about 0.3 e at most, in perchlorates, where our DFT code's match a calculation with all the electrons."}, "notes": ["A Bader charge is not an oxidation state: in a salt it's usually smaller, and in an alloy it also counts how the atoms share the space.", "Our own script averages the atoms' charges, and gives any maximum of the density on a bond between two like atoms of a non-metal or metalloid to those atoms.", "The values leave out spin–orbit coupling.", "The remaining notes are on the crystal's structure and ground state.", "Without spin–orbit coupling, the gap in r²SCAN of a compound of Pb, Bi or Po can be far wider than the real one, as it is in PbTe and Bi₂Te₃."], "structure": {"cell": {"a": 6.383, "c": 12.807}, "sites": [["Hf", "8c", 0, 0, 0.2441], ["Pd", "8d", 0.2478, 0.25, 0.125], ["In", "4a", 0, 0, 0], ["Bi", "4b", 0, 0, 0.5]], "relaxed_in": "r²SCAN", "starting_structure": "a calculated one from the Open Quantum Materials Database"}, "values": {"mean_charges_e": {"Hf": 1.68, "Pd": -1.47, "In": -0.05, "Bi": -0.36}, "mean_basin_volumes_Å3": {"Hf": 16.1, "Pd": 23.5, "In": 23.0, "Bi": 28.2}}, "ground_state": {"method": "r²SCAN", "program": "our DFT code", "energy_above_hull_meV_per_atom": 0, "magnetic_order": "none"}, "run_times": {"this_property": ["Our DFT code, r²SCAN single point with Bader charges (12 atoms, 147 k-points): 47 s on 4 vCPUs (AMD EPYC)."]}}